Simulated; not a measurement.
{"formula": "LaCuPI", "space_group": "R-3m", "property": "effective masses", "method": {"name": "r²SCAN+rVV10 without spin–orbit coupling or phonons, as the bare bands' conductivity masses, averaged over each edge's carriers at 300 K", "program": "The DFT code and BoltzTraP2 26.3.1", "known_error": "We have no test on bands as narrow as its holes', whose masses depend strongly on the functional, and whose real carriers often hop as small polarons, while in our tests the electrons' masses of 12 semiconductors were 8% off HSE06's."}, "notes": ["A carrier's mass is the harmonic mean over directions.", "The distance to the next band is the least at one k-point, among the states within 0.1 eV of the edge.", "Spin–orbit coupling on its heavy atoms can change the masses markedly.", "Spin–orbit coupling splits a degenerate valence top, and can make the holes' density-of-states mass lighter.", "Coordinates of k are in the reciprocal axes of the conventional cell.", "The remaining notes are on the crystal's structure and ground state.", "r²SCAN+rVV10 puts Cu's and Ag's filled d levels too high, so such a compound's gap is typically 0.6 to 1.1 eV too narrow, and can close."], "values": {"electron_mass_mₑ": 0.83, "electron_masses_by_direction_mₑ": {"in the ab plane": 0.69, "along c": 1.4}, "electron_density_of_states_mass_mₑ": 1.9, "effective_density_of_conduction_states_at_300_K_per_cm3": 6.5e+19, "conduction_bottom_at": "zone-boundary point k = (0.5, 0, 0.5)", "distance_to_the_next_conduction_band_eV": 0.62, "hole_mass_mₑ": 3.1, "hole_masses_by_direction_mₑ": {"in the ab plane": 2.4, "along c": 7.4}, "hole_density_of_states_mass_mₑ": 5.7, "effective_density_of_valence_states_at_300_K_per_cm3": 3.4e+20, "valence_top_at": "Γ", "distance_to_the_next_valence_band_eV": 0.0}, "structure": {"cell": {"a": 4.157, "c": 42.266}, "sites": [["La", "6c", 0, 0, 0.0729], ["Cu", "6c", 0, 0, 0.3127], ["P", "6c", 0, 0, 0.3685], ["I", "6c", 0, 0, 0.2076]], "relaxed_in": "r²SCAN+rVV10", "starting_structure": "a calculated one from the Alexandria database"}, "ground_state": {"method": "r²SCAN+rVV10", "program": "dft", "energy_above_hull_meV_per_atom": 33, "magnetic_order": "none"}, "notes_on_the_results": {"notes": ["Two bands meet at the valence top, to within 5 meV."]}, "run_times": {"this_property": ["r²SCAN+rVV10 single point with band energies, 2 runs (8 atoms, 64 k-points): 5 s (bands at 1 k-point) and 11 s (bands at 30 k-points) on 4 vCPUs (Intel Xeon).", "r²SCAN+rVV10 single point with band energies, 5 runs (8 atoms, 64 k-points): from 9 s (bands at 193 k-points) to 19 s (bands at 256 k-points) on 16 vCPUs, summing to 66 s.", "BoltzTraP2, band interpolation and Boltzmann transport (8 atoms, 6 bands, 641 irreducible k-points): 23 s on 4 vCPUs (AMD EPYC).", "Together these used 20 vCPU-minutes."]}}